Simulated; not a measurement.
{"formula": "NaZn(SO4)F", "space_group": "C2/c", "property": "Seebeck coefficient against doping and temperature", "of": {"carriers": "electrons"}, "method": {"name": "Boltzmann equation at a constant relaxation time, on HSE06's bands with spin–orbit coupling, as our own script fitted them to its levels and r²SCAN's", "program": "The DFT code and BoltzTraP2 26.3.1", "known_error": "In our only tests with gaps over 1 eV in r²SCAN, on three oxides and TiCoSb, whose gaps reach 2.2 eV, it fell short of all 14 measured coefficients, typically by a third."}, "notes": ["BoltzTraP2 interpolated the bands from 258 k-points that symmetry leaves distinct, and misses further points near the edges by about 3 meV.", "Each mass is that of one parabolic band with as many electrons and the same conductivity or Seebeck coefficient.", "The values without an axis are for grains of all orientations side by side. In so low a symmetry the axes are the conductivity's principal ones, which are found anew at each doping and temperature.", "While one sign of carrier conducts, the coefficient depends on how the relaxation time changes with energy, and not on its length. The second set of values has scattering in proportion to the density of states, which in doped crystals missed measurements by more, nearly always falling short, and sometimes had the wrong sign.", "The highest power factor is sought among the dopings of 10¹⁷ to 10²¹ per cm³ that give the coefficient the carriers' own sign, and leave the Fermi level within 0.5 eV of the gap.", "Doping only moves the Fermi level in the static crystal's bands, which is crude at 10²¹ per cm³. Phonon drag and polarons are left out, and whether the crystal can be so doped or so heated isn't calculated.", "The remaining notes are on the crystal's structure and ground state.", "The gap in r²SCAN is typically 20 to 30% too narrow, by our tests."], "caution": "Some of these results are doubtful; see the notes after them.", "values": {"net_doping_per_cm3": [1e+18, 1e+19, 1e+20, 1e+21], "seebeck_coefficient_microvolt_per_K": {"300 K": [-406, -215, -69, null], "600 K": [-495, -300, -125, null], "900 K": [-548, -352, -167, null]}, "seebeck_coefficient_with_scattering_by_density_of_states_microvolt_per_K": {"300 K": [-356, -172, -46, null], "600 K": [-448, -254, -89, null], "900 K": [-500, -304, -125, null]}, "seebeck_coefficient_by_axis_microvolt_per_K": {"best conducting": {"300 K": [-406, -215, -69, null], "600 K": [-496, -300, -125, null], "900 K": [-549, -352, -167, null]}, "second": {"300 K": [-405, -214, -69, null], "600 K": [-495, -300, -125, null], "900 K": [-548, -351, -167, null]}, "third": {"300 K": [-405, -214, -69, null], "600 K": [-495, -300, -125, null], "900 K": [-548, -351, -167, null]}}, "conductivity_over_relaxation_time_1e18_per_ohm_m_s": {"300 K": [0.055, 0.55, 5.3, null], "600 K": [0.054, 0.54, 5.3, null], "900 K": [0.053, 0.53, 5.2, null]}, "conductivity_over_relaxation_time_by_axis_1e18_per_ohm_m_s": {"best conducting": {"300 K": [0.057, 0.57, 5.5, null], "600 K": [0.056, 0.56, 5.4, null], "900 K": [0.055, 0.55, 5.4, null]}, "second": {"300 K": [0.057, 0.56, 5.5, null], "600 K": [0.055, 0.55, 5.4, null], "900 K": [0.054, 0.54, 5.3, null]}, "third": {"300 K": [0.052, 0.52, 5.0, null], "600 K": [0.051, 0.51, 5.0, null], "900 K": [0.05, 0.5, 4.9, null]}}, "fermi_level_above_the_conduction_band_bottom_eV": {"300 K": [-0.06, 0.01, 0.15, null], "600 K": [-0.17, -0.04, 0.13, null], "900 K": [-0.3, -0.12, 0.11, null]}, "conductivity_mass_in_electron_masses": {"300 K": [0.51, 0.51, 0.53, null], "600 K": [0.52, 0.52, 0.54, null], "900 K": [0.53, 0.53, 0.55, null]}, "seebeck_mass_in_electron_masses": {"300 K": [0.5, 0.51, 0.51, null], "600 K": [0.51, 0.51, 0.51, null], "900 K": [0.51, 0.51, 0.51, null]}, "highest_power_factor_over_relaxation_time_1e10_W_per_m_K2_s": {"300 K": 3.0, "600 K": 8.2, "900 K": 15}, "doping_at_that_power_factor_per_cm3": {"300 K": 3e+19, "600 K": 9e+19, "900 K": 2e+20}, "seebeck_coefficient_at_that_power_factor_microvolt_per_K": {"300 K": -131, "600 K": -132, "900 K": -135}, "gap_of_these_bands_eV": 6.65}, "structure": {"cell": {"a": 6.638, "b": 8.617, "c": 7.083, "beta": 114.08}, "sites": [["Na", "4e", 0, 0.3356, 0.25], ["Zn", "4a", 0, 0, 0], ["S", "4e", 0, 0.6799, 0.25], ["O", "8f", 0.1067, 0.2216, 0.6446], ["O", "8f", 0.1654, 0.4218, 0.9054], ["F", "4e", 0, 0.0852, 0.25]], "relaxed_in": "r²SCAN", "starting_structure": "a calculated one from the Materials Project"}, "ground_state": {"method": "r²SCAN", "program": "dft", "energy_above_hull_meV_per_atom": 0, "magnetic_order": "none"}, "notes_on_the_results": {"notes": ["The bands are r²SCAN's, corrected by a fit to HSE06's own levels at 52 k-points. Near the edges the fit misses a point that is left out of it by about 10 meV, on average.", "The bands have a gap of 6.65 eV, against a gap of 5.32 eV in r²SCAN with spin–orbit coupling.", "Within 0.3 eV of their bottom, the conduction bands have minima at Γ (one valley). Near the valence band's top the fit misses one of HSE06's own levels by 32 meV.", "A null Seebeck coefficient at one doping is where the Fermi level would lie over 0.5 eV beyond the gap, which wasn't calculated."]}, "run_times": {"this_property": ["r²SCAN+SOC single point with band energies, 6 runs (16 atoms, 48 k-points): from 10 s (bands at 10 k-points) to 38 s (bands at 116 k-points) on 16 vCPUs (AMD EPYC), summing to 2.4 min.", "Gaussian-process model of a hybrid's correction to the bands, 4 runs: 1 to 2 s each on 4 vCPUs (AMD EPYC), summing to 7 s.", "HSE06+SOC single point with band energies, 3 runs (16 atoms, 3×3×3 k-mesh, light settings): from 61 s (bands at 12 k-points) to 93 s (bands at 18 k-points) on 16 vCPUs (AMD EPYC), summing to 4.0 min.", "BoltzTraP2, band interpolation and Boltzmann transport (16 atoms, 8 bands, 258 irreducible k-points): 5 s on 4 vCPUs (AMD EPYC).", "BoltzTraP2, band interpolation and search for valleys (16 atoms, 8 bands, 258 irreducible k-points): 3 s on 4 vCPUs (AMD EPYC).", "Together these used 1.7 vCPU-hours."]}}